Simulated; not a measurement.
{"formula": "Y4Hf3O12", "space_group": "P-1", "property": "refractive index and optical absorption", "method": {"name": "r²SCAN by independent particles, moved to HSE06's gap, without excitons, local fields, phonons or spin–orbit coupling", "program": "dft", "known_error": "In our tests on 54 crystals with direct gaps over 1.2 eV, it missed the refractive index measured below the gap by 3% on average, while Abbe numbers were about a quarter too high, and absorption near the edge was often only half the measured."}, "notes": ["The onsets share the error of HSE06's gap. In our tests on 19 crystals other than halides to which it gave over 6 eV, HSE06 missed the measured gap, mostly an edge of absorption, by 0.65 eV on average, and was usually too narrow.", "The remaining notes are on the crystal's structure and ground state.", "The gap in r²SCAN is typically 20 to 30% too narrow, by our tests."], "caution": "The crystal's structure or ground state is in some doubt; see the notes after the results.", "values": {"refractive_index_at_long_wavelengths": 1.97, "electronic_permittivity": 3.88, "refractive_index_at_589_nm": 2.0, "refractive_index_at_589_nm_by_polarisation": {"at 51° from b": 1.98, "at 32° from a": 2.01, "at 41° from b": 2.01}, "birefringence_at_long_wavelengths": 0.031, "birefringence_at_589_nm": 0.034, "abbe_number": 48, "onset_of_direct_absorption_at_1_per_μm_eV": 6.2, "onset_above_band_gap_eV": 0.08, "onset_of_direct_absorption_at_10_per_μm_eV": 6.73, "direct_absorption_at_589_nm_per_μm": 0, "efficiency_of_an_ideal_solar_cell_0.5_μm_thick_by_direct_absorption_percent": 0.0}, "structure": {"cell": {"a": 6.336, "b": 6.432, "c": 12.714, "alpha": 99.26, "beta": 99.21, "gamma": 99.31}, "sites": [["Y", "2i", 0.1139, 0.1332, 0.4016], ["Y", "2i", 0.1909, 0.3888, 0.6822], ["Y", "2i", 0.2045, 0.3902, 0.1815], ["Y", "2i", 0.358, 0.6951, 0.9483], ["Hf", "2i", 0.1073, 0.1426, 0.9055], ["Hf", "2i", 0.3525, 0.6708, 0.4476], ["Hf", "2i", 0.4911, 0.9929, 0.7467], ["O", "2i", 0.0647, 0.8337, 0.9622], ["O", "2i", 0.0698, 0.4129, 0.8426], ["O", "2i", 0.0916, 0.8182, 0.4615], ["O", "2i", 0.0952, 0.4338, 0.343], ["O", "2i", 0.1796, 0.0545, 0.7165], ["O", "2i", 0.1851, 0.0328, 0.2039], ["O", "2i", 0.3132, 0.402, 0.028], ["O", "2i", 0.3287, 0.423, 0.534], ["O", "2i", 0.4223, 0.076, 0.9046], ["O", "2i", 0.4263, 0.7005, 0.2944], ["O", "2i", 0.4273, 0.6835, 0.7783], ["O", "2i", 0.476, 0.1161, 0.4106]], "relaxed_in": "r²SCAN", "starting_structure": "a guess, made by putting other elements into another crystal's structure, and relaxing or resizing it with learned potentials"}, "ground_state": {"method": "r²SCAN", "program": "dft", "energy_above_hull_meV_per_atom": 10, "magnetic_order": "none"}, "notes_on_the_results": {"notes": ["Every transition is moved up by 1.07 eV, which makes the least direct gap 6.13 eV, as in HSE06. That is also its band gap, to within 0.02 eV.", "The transition across r²SCAN's least direct gap, at Γ, is weak: its Kane energy 2|p|²/m is 0.45 eV, as a mean over polarisations. The first transition at that point whose mean Kane energy is 1 eV or more lies 1.07 eV higher.", "The polarisations' onsets lie close together: their spread, from where one reaches 1 per μm to where all do, is 0.07 eV.", "Up to 13 eV, the mean ε₂, smoothed, has a peak of 6.2 at 10.5 eV.", "The remaining notes are on the crystal's structure and ground state.", "The crystal lies 10 meV per atom above another structure of this formula, one from our own calculations in space group P-1 too but with its atoms arranged differently."]}, "run_times": {"this_property": ["HSE06 single point with band energies (38 atoms, 12 k-points, bands at 9 k-points): 63 s on 16 vCPUs (AMD EPYC).", "r²SCAN single point with independent-particle optics, 2 runs (38 atoms, 40 k-points): 37 s (1 k-point for the optics, 140 empty bands) and 23 min (179 empty bands) on 16 vCPUs (AMD EPYC).", "Together these used 6.6 vCPU-hours."]}}